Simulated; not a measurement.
{"formula": "TiSn9O20", "space_group": "C2/m", "property": "point defect", "of": {"defect": "O vacancy", "site": ["O", "4i", 0.0565, 0, 0.2469]}, "method": {"name": "HSE06 supercell at one k-point, with the atoms held where r²SCAN left them after a search in PBEsol, and corrected for its size", "program": "VASP 6.6.1, with our DFT code for the band gap and the permittivities, and pydefect 0.10.1 for the correction", "known_error": "Seven anion vacancies' levels were 0.5 eV from measured ones on average."}, "notes": ["VASP then ran HSE06 on four of the defect's structures and on the perfect cell, with the atoms held. Those are the states that were stable in r²SCAN or might become so, and the hybrid hasn't tested any other charge. The valence-band top is the perfect cell's highest level, moved by r²SCAN's step from its k-point to the true top, and the gap of 3.3 eV is HSE06's by our DFT code. These values leave out spin–orbit coupling, which hardly changes the ground state's gap.", "But for a few atoms, the crystal's cell is nearly 5 copies of a smaller one. The smaller cell's bands and phonon branches are folded into this one's zone, so a gap may be direct, or a state or mode lie at Γ, only by that folding.", "In such a compound of Ti, HSE06's gap may be too wide as well as too narrow, and the levels' depths err with it.", "The remaining notes are on the crystal's structure and ground state.", "The gap in r²SCAN is typically 20 to 30% too narrow, by our tests."], "caution": "Some of these results are doubtful; see the notes after them.", "structure": {"cell": {"a": 14.379, "b": 6.705, "c": 7.425, "beta": 92.48}, "sites": [["Ti", "2a", 0, 0, 0], ["Sn", "2c", 0, 0, 0.5], ["Sn", "4i", 0.1976, 0, 0.1988], ["Sn", "4i", 0.1994, 0, 0.7015], ["Sn", "4i", 0.3992, 0, 0.4013], ["Sn", "4i", 0.4012, 0, 0.9022], ["O", "4g", 0, 0.2987, 0], ["O", "4i", 0.0565, 0, 0.2469], ["O", "4i", 0.1329, 0, 0.9428], ["O", "4i", 0.2599, 0, 0.4554], ["O", "4i", 0.338, 0, 0.1451], ["O", "4i", 0.4618, 0, 0.6567], ["O", "8j", 0.1009, 0.1946, 0.5952], ["O", "8j", 0.1999, 0.3056, 0.1976]], "relaxed_in": "r²SCAN", "starting_structure": "a calculated one from the Materials Project"}, "values": {"host_band_gap_eV": 3.27, "stable_charges": null, "transition_levels": [{"charges": "+2/0", "above_valence_band_eV": null, "below_conduction_band_eV": null}]}, "ground_state": {"method": "r²SCAN", "program": "our DFT code", "energy_above_hull_meV_per_atom": 11, "magnetic_order": "none"}, "notes_on_the_results": {"notes": ["Charges from +2 to 0 were calculated, in a supercell of 90 atoms whose images lie 10.0 Å apart. There, at one mean-value k-point, away from Γ, VASP relaxed eight defect structures with PBEsol, and then, with r²SCAN, the best at each charge that the defect held. A relaxation stops, often at its first step in the second functional, once it is predicted to gain under 4 meV more in the first or 8 meV in the second, and that gain is counted. One that runs out of steps may have up to 50 meV left. The size correction (after Kumagai and Oba) uses a static permittivity of 12.7 to 17.0 by axis. Of three sites it is on the one that is lowest at a charge of +2, by 0.37 and 0.45 eV in PBEsol. Its other charges were started only there, and on another site its levels may differ. Of the eight sites that O has, only three were calculated.", "As the Fermi level rises through the gap, the defect's charge seems to go from +2 to 0. (+2/0) isn't settled: at a charge of +1, the study in r²SCAN, with self-interaction taken out, traps its electron, and the hybrid binds it less than that study does, and by under 0.6 eV if at all, on a structure from that study. Whatever that state's energy, the charges +2 and 0 cross 2.68 eV above the valence-band top and 0.59 eV below the conduction-band bottom. The charge of 0 may not be stable at all, since the state at a charge of +1 may lie lower. No negative state was found to be stable in the gap.", "Counting from the valence-band top, the study from r²SCAN's energies, in the same gap, has (+2/+1) at 2.33 eV; (+1/0) unsettled at 2.82 eV. That study's energy at a charge of +1 isn't plain r²SCAN's, whose self-interaction tends to spread a carrier. The trapped electron's energy is taken from its orbital, as calculated in the same structure without that carrier. Not all of that study's levels are settled.", "At a charge of +2, its nearest Ti (at first 1.97 Å away) moves about 0.3 Å outwards, and its 2 nearest Sn (at first 2.08 Å away) move about 0.25 Å outwards. At a charge of 0, its nearest Ti (at first 1.97 Å away) moves about 0.2 Å outwards, and its 2 nearest Sn (at first 2.08 Å away) move about 0.2 Å inwards.", "With self-interaction taken out, the study in r²SCAN traps an electron 0.94 eV from the conduction-band bottom, at a charge of +1. Methods can differ by half an eV or more on such a carrier, even on one structure.", "No run was made at a negative charge, since the search stops where PBEsol shows no level of the defect's own for more electrons, so such a state isn't ruled out.", "These further numbers aren't settled. A state at a charge of +1 isn't counted, since a carrier is bound less than in r²SCAN with its self-interaction taken out. If it is counted, then by HSE06's own states, at +2, +1 and 0, the metastable (+2/+1) lies 0.50 eV below the conduction-band bottom."]}, "run_times": {"this_property": ["Our DFT code, r²SCAN single point (30 atoms, 36 k-points): 18 s on 4 vCPUs (Intel Xeon).", "Our DFT code, HSE06 single point (30 atoms, 36 k-points): 89 s on 16 vCPUs (AMD EPYC).", "Our DFT code, r²SCAN single point with band energies (30 atoms, 50 k-points, bands at 4 k-points): 29 s on 4 vCPUs (Intel Xeon Platinum 8488C).", "Our DFT code, r²SCAN DFPT Γ-point phonons, permittivity and Born charges with their ground state (30 atoms, 48 k-points, further k-points of its own for the field's response): 3.4 min on 16 vCPUs (AMD EPYC).", "pydefect, finite-size charge corrections, 16 runs: 2 to 8 s each on 4 vCPUs, summing to 60 s.", "Its runs, timed or not, include those on the perfect crystal, and the semilocal search for the defect's structures."]}}